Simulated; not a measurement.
{"formula": "KV2AsO8", "space_group": "C2/m", "property": "refractive index and optical absorption", "method": {"name": "r²SCAN by independent particles, moved to HSE06's gap, without excitons, local fields, phonons or spin–orbit coupling", "program": "dft", "known_error": "In our tests on 54 crystals with direct gaps over 1.2 eV, it missed the refractive index measured below the gap by 3% on average, while Abbe numbers were about a quarter too high, and absorption near the edge was often only half the measured."}, "notes": ["The onsets share the error of HSE06's gap. In our tests on 35 oxides of early transition metals to which it gave over 4 eV, HSE06's gap was always wider than the measured one, mostly an edge of absorption, by 1.0 eV on average.", "Coordinates of k are in the reciprocal axes of the conventional cell.", "The remaining notes are on the crystal's structure and ground state.", "In a chromate or an alkali metal's vanadate, the gap in r²SCAN can be too wide, as four were by 15 to 23% in our tests."], "structure": {"cell": {"a": 8.491, "b": 5.437, "c": 7.625, "beta": 94.13}, "sites": [["K", "2a", 0, 0, 0], ["V", "4i", 0.371, 0, 0.6949], ["As", "2c", 0, 0, 0.5], ["O", "4i", 0.2139, 0, 0.5402], ["O", "4i", 0.3178, 0, 0.893], ["O", "8j", 0.0145, 0.232, 0.3301]], "relaxed_in": "r²SCAN", "starting_structure": "a guess, made by putting other elements into another crystal's structure, and relaxing or resizing it with learned potentials"}, "values": {"refractive_index_at_long_wavelengths": 1.9, "electronic_permittivity": 3.59, "refractive_index_at_589_nm": 1.94, "refractive_index_at_589_nm_by_polarisation": {"nearly perpendicular to the bc plane": 1.91, "along b": 1.92, "at 3° from c": 2.01}, "birefringence_at_long_wavelengths": 0.099, "birefringence_at_589_nm": 0.103, "abbe_number": 25, "onset_of_direct_absorption_at_1_per_μm_eV": 4.4, "onset_above_band_gap_eV": 0.34, "onset_of_direct_absorption_at_10_per_μm_eV": 4.91, "direct_absorption_at_589_nm_per_μm": 0, "efficiency_of_an_ideal_solar_cell_0.5_μm_thick_by_direct_absorption_percent": 0.0}, "ground_state": {"method": "r²SCAN", "program": "dft", "energy_above_hull_meV_per_atom": 3, "magnetic_order": "none"}, "notes_on_the_results": {"notes": ["Every transition is moved up by 1.23 eV, which makes the least direct gap 4.40 eV, as in HSE06. The band gap in HSE06 is 4.06 eV, and without phonons nothing is absorbed between the two.", "The transition across r²SCAN's least direct gap, at a point near k = (0.98, 0.28, 0.03), is weak: its Kane energy 2|p|²/m is 0.18 eV, as a mean over polarisations. The first transition at that point whose mean Kane energy is 1 eV or more lies 2.82 eV higher.", "Some polarisation reaches 1 per μm at 4.40 eV, and at 4.71 eV all of them do, a spread of 0.30 eV. The first polarisation lies at 27° from c and the last along b, 90° apart.", "Up to 11 eV, the mean ε₂, smoothed by 0.1 eV, has peaks of 4.1 at 5.8 eV, 4.8 at 7.4 eV, 4.5 at 8.2 eV and 3.8 at 9.3 eV."]}, "run_times": {"this_property": ["HSE06 single point with band energies (12 atoms, 63 k-points, bands at 8 k-points): 31 s on 16 vCPUs (Intel Xeon).", "r²SCAN single point with independent-particle optics (12 atoms, 96 k-points, 48-point k-mesh for the optics, 97 bands, k·p interpolation between the k-points): 30 s on 4 vCPUs (Intel Xeon).", "r²SCAN single point with independent-particle optics (12 atoms, 96 k-points, 1 k-point for the optics, 30 empty bands): 25 s on 4 vCPUs (Intel Xeon).", "Together these used 12 vCPU-minutes."]}}